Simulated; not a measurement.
{"property": "XPS core-level shifts at a defect", "host": "wurtzite GaN", "formula": "GaN", "space_group": "P6_3mc", "defect": "a vacancy of Ga", "symbol": "v_Ga(-3)", "charge": -3, "series": ["Core-level shifts of the host's atoms around native defects in wurtzite GaN"], "method": "Every value is calculated by DFT, and not measured, in the plane-wave PAW program VASP 6.6.1. The cell has 156 sites, on a lattice from r²SCAN in our DFT code, with one mean-value k-point, a cutoff of 410 eV, a finer grid for the density than usual and the PAW files Ga_d_GW and N. The start is the lowest state of this charge in an earlier search of many sites, shapes and spins, in r²SCAN and HSE06. Its relaxation is in the meta-GGA r²SCAN, as a closed shell. That state's bonds, charges and core levels are used to choose at most three atoms, within 5.5 Å of the defect. On that structure, r²SCAN, the screened hybrid HSE06 and the GGA PBEsol give each one's binding energy as the difference of two total energies (ΔSCF), without and with a whole core hole. Its electron leaves the cell, the valence electrons relax, and the atoms and the other core electrons are held. The hole has no spin, and there is no spin–orbit coupling. Such an energy holds a constant of the PAW file, so only its shift is given, from a reference in the same supercell. Our own code aligns each cell with the perfect one by its far atoms' core levels, and takes out the potential of a charged defect's images, as Kumagai and Oba's point charges (Phys. Rev. B 89, 195205) in the crystal's calculated static permittivity. Bader charges are from critic2, with the smooth valence density summed in the whole density's basins, so they can differ from all-electron ones. The warm-ups start from neutral atoms' density, which in a charged cell draws a harmless warning from VASP's mixer (BRMIX).", "definitions": "A positive shift is to a higher binding energy. It's that between two peaks of one sample, with one Fermi level, in the limit of few defects. A defect that moves the Fermi level also moves all the peaks together, which isn't counted. A charged defect's own potential is counted, with no screening by free carriers or by a nearby defect of the other sign. The initial-state part is from the Kohn–Sham core level in the ground state, and the screening part is the rest, which is negative where the electrons screen the hole better than at the reference. The final state is the one that an SCF with a closed shell reached, and there are no satellites, widths or intensities. Few atoms lie beside a dilute defect, so a shift doesn't show that its peak could be seen. A small v is a vacancy.", "lab_check": "This method missed its lab check, whose mark was a mean miss of 25%. On 36 shifts of a host's atom with one or two known bonds changed, r²SCAN's mean miss was 0.63 eV, or 56% of the measured shifts' mean size (59% in HSE06 and 52% in PBEsol). Of the 34 that were measured at 0.3 eV or more, it gave 33 the right sign and 1 almost no shift, but it gave the smaller shift of Si–H in silicon the wrong sign. All are lines of O, C, Si, Ge or As, so no metal's line was checked, and none was measured at a lone defect in a bulk crystal. They are of the same bond at a surface, at an interface or in a film, where its strain, screening and charge differ. Our shift was too large in 13 of the 14 where our defect was charged (mostly O–H), and too small in 15 of the 22 where it was neutral. On 6 shifts between two forms of a guest, mostly in heavily doped or implanted samples, r²SCAN's mean miss was 2.55 eV (89%), with every sign right. Most of that miss is from two shifts in SiO₂ between forms of opposite charge, which it made about 2.5 times too large.", "known_error": "In our tests in r²SCAN, a cell about twice as large moved 35 shifts at 16 charged defects by a mean 0.02 eV (1.5% of their mean size) and at most 0.08, and 12 shifts at 6 neutral ones by a mean 0.04 eV (6%) and at most 0.15, at a deep defect in silicon. A cutoff of 600 eV with harder PAW files for the light elements moved 20 shifts by a mean 0.01 eV (0.7%). Like atoms' core levels in the perfect cells differ by up to 0.04 eV, and mostly by under 0.01, so a shift of under 0.1 eV means little. Searching 61 defects again, with three times the random moves, found a lower state at 7 of their 183 stable charges (4%).", "lines": [{"line": "N 1s", "atom": "N2", "which": "the N whose bonds the defect changes most, or one of several such, which is on or near a site of its own, 2.1 Å from the nearest part of the defect", "neighbours_in_r²SCAN": "3 Ga at 1.84 to 1.85 Å", "Bader_charge_in_r²SCAN_e": -1.58, "against": "the line of N in the perfect crystal", "shift_eV": {"r²SCAN": -2.54, "HSE06": -2.62, "PBEsol": -2.47}, "agreement_between_methods": "The three methods agree on the sign. They span 0.15 eV, or 6% of their mean size.", "parts_in_r²SCAN_eV": {"initial_state": -2.6, "screening": 0.06}, "alignment_and_images_included_in_r²SCAN_eV": -1.07, "reference_sites_in_r²SCAN": [{"neighbours": "4 Ga at 1.95 Å", "Bader_charge_e": -1.61}]}, {"line": "Ga 2p", "atom": "Ga7", "which": "of the Ga at and around the defect, the one with the largest initial-state shift, which is on or near a site of its own, 3.1 Å from the nearest part of the defect", "neighbours_in_r²SCAN": "4 N at 1.85 to 1.99 Å", "Bader_charge_in_r²SCAN_e": 1.61, "against": "the line of Ga in the perfect crystal", "shift_eV": {"r²SCAN": -1.43, "HSE06": -1.45, "PBEsol": -1.39}, "agreement_between_methods": "The three methods agree on the sign. They span 0.06 eV, or 4% of their mean size.", "parts_in_r²SCAN_eV": {"initial_state": -1.42, "screening": -0.01}, "alignment_and_images_included_in_r²SCAN_eV": -1.05, "reference_sites_in_r²SCAN": [{"neighbours": "4 N at 1.95 Å", "Bader_charge_e": 1.61}]}], "structure_in_r²SCAN": {"shape": "A 4-fold site of Ga is empty.", "largest_force_eV_per_Å": 0.03, "nearest_and_most_shifted_atoms": {"columns": "atom, x, y and z (Å from the defect's middle), Bader charge (e), and initial-state shift (eV; Ga 2p and N 1s) from its own site in the perfect crystal, or for one of the defect's own atoms from its reference", "rows": ["N1 0.005 2.012 -0.692 -1.58 -2.59", "N2 -1.745 -1.004 -0.695 -1.58 -2.60", "N3 1.749 -1.008 -0.695 -1.58 -2.59", "N4 -0.002 -0.001 2.158 -1.59 -2.55", "Ga5 0.003 1.822 -2.533 +1.61 -1.42", "Ga6 1.580 -0.911 -2.535 +1.61 -1.42", "Ga7 -1.580 -0.910 -2.535 +1.61 -1.42", "Ga8 1.561 -0.902 2.553 +1.61 -1.39", "Ga9 -0.001 1.803 2.555 +1.61 -1.39", "Ga10 -1.565 -0.902 2.556 +1.61 -1.39", "Ga11 -1.555 2.721 -0.009 +1.61 -1.41", "Ga12 -1.581 -2.709 -0.010 +1.61 -1.42", "Ga13 1.563 2.723 -0.008 +1.61 -1.42", "Ga14 1.584 -2.714 -0.011 +1.61 -1.42", "Ga15 -3.143 -0.014 -0.011 +1.61 -1.41", "Ga16 3.144 -0.015 -0.010 +1.61 -1.41"]}, "primitive_cell_Å": ["3.1839 0.0000 0.0000", "-1.5920 2.7574 0.0000", "0.0000 0.0000 5.1846"], "supercell_matrix": [[3, -1, 1], [-2, -3, 2], [1, -2, -2]], "nearest_image_Å": 12.6}, "run_times": ["r²SCAN relaxation in VASP, with core levels and a triplet's single point (155 atoms): 2,095 s on 16 vCPUs (Intel Xeon).", "r²SCAN relaxation of the perfect cell in VASP, with core levels (156 atoms): 701 s on 16 vCPUs (AMD EPYC).", "r²SCAN single point in VASP, and its Bader charges in critic2, 2 runs (155 to 156 atoms): 599 to 605 s each on 16 vCPUs (AMD EPYC, Intel Xeon).", "r²SCAN single points without a core hole and with each, in VASP, from a semilocal warm-up, 3 runs (155 to 156 atoms): 970 to 1,671 s each on 16 vCPUs (AMD EPYC).", "HSE06 single point without a core hole, in VASP, from a semilocal warm-up, 2 runs (155 to 156 atoms): 3,015 to 3,343 s each on 16 vCPUs (AMD EPYC, Intel Xeon).", "HSE06 single point with a core hole, in VASP, from a semilocal warm-up, 4 runs (155 to 156 atoms): 1,786 to 4,144 s each on 16 vCPUs (AMD EPYC, Intel Xeon).", "PBEsol single points without a core hole and with each, in VASP, from a semilocal warm-up, 3 runs (155 to 156 atoms): 486 to 920 s each on 16 vCPUs (AMD EPYC).", "PBEsol single point without a core hole, in VASP, from a semilocal warm-up (156 atoms): 181 s on 16 vCPUs (Intel Xeon)."]}